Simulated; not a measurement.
{"film": "amorphous In–Ga–Zn oxide (In:Ga:Zn = 2:1:1)", "defect": "an oxygen vacancy", "method": "Plane-wave PAW DFT in VASP 6.6.1, with the potentials In_d, Ga_d_GW, Zn, O and H, at 450 eV, in a periodic amorphous cell of about 72 metal atoms, made self-consistent at the one k-point (¼, ¼, ¼). Each run begins with a rough one in PBEsol, which in a charged cell gives a BRMIX warning, as it starts from neutral atoms. Every run is a single point at a structure that r²SCAN relaxed in our DFT code, in a cell that a learned potential had quenched. A defect's structure is a minimum from a search about one site. It needn't be the lowest there, nor its charge the stable one. The cell has one defect for about 100 O, and a uniform background cancels any charge. Its O are matched to the perfect film's by the least movement, which also names any vacant site, and a distance from the defect is from the nearest of that site and its H. r²SCAN and LAK are meta-GGAs, and HSE06 is a screened hybrid. A quadrupole coupling, as NMR sees it, is C_Q = eQV_zz/h, where V_zz is the largest principal value in size of the electric field gradient at the nucleus, with the atoms at rest and no spin. η is that tensor's asymmetry, from 0 to 1, and near 1 the sign of C_Q means little. Q is 2.85783 for ²H, −25.58 for ¹⁷O, 772 for ¹¹⁵In, 107 for ⁷¹Ga and 122 for ⁶⁷Zn, in mb (Pyykkö, Mol. Phys. 116, 1328, 2018), the last good to 8%. The cores are frozen, so their polarisation is left out. The atoms described are any H, any hydroxyl's O, the nearest metal to any H on metal and, where electrons are trapped, the nearby metal or pair of metals whose spheres gain most s electrons in r²SCAN. Beside an H, those must also match the metals that hold the electrons in our DFT code. If that leaves no O or no metal, the most changed one is added, which is that within 4 Å whose 1s level the defect moves most, up or down. In, Ga and Zn count as bonded to O within 2.65, 2.35 and 2.5 Å, and to H within 2.45, 2.2 and 2.25, and H to O within 1.3.", "film's_making": "The film is modelled by 8 cubic, periodic and stoichiometric cells of 171 atoms, with no surface and no hydrogen of their own. A learned potential cooled each from a melt, at 10 K/ps from 1,900 to 700 K, at no pressure. r²SCAN relaxed the cells to zero pressure, though a cube keeps a shear stress of about 1 GPa, and aged them: it put a vacancy (neutral, and +2) or a proton at each O, or a hydride beside each metal atom, relaxed, undid that and relaxed again, and kept any form that was over 0.04 eV lower with no O–O or metal–metal bond. A wider search can still find lower ones. A sputtered or ALD film isn't made so, and its structure may differ.", "known_errors": "Against PySCF's r²SCAN with all electrons in 11 small molecules, the gradients at In, Ga and Zn were on average 10 to 12% too small with the usual potentials, and 2 to 4% with semicore ones, which free the next s and p shells. With either they were about 4% too small at O, and 3% too large at H. In four cells of amorphous InGaZnO₄, semicore potentials raised In's by 10%, Ga's by 9% and Zn's by 4%. No value here is corrected for that. In five defects' cells with the usual potentials, a cutoff of 600 eV or four k-points moved an element's in r²SCAN by under 1% on average. No larger cell was tried, and no second code has repeated a film.", "lab_check": "Against seven measured couplings of Zn, Ga and O in crystalline oxides and hydroxides, r²SCAN's median miss was 20%, which misses our bar of 15%, LAK's 20% and HSE06's 18%. r²SCAN's were 20 to 26% too small at three Ga, 43% at the one Zn, and up to 17% too large at three O. With semicore potentials, which we tried afterwards, its median miss was 18%. We found none at In or H, or in a film.", "series": "Quadrupole couplings: oxygen vacancies in amorphous In–Ga–Zn oxide (In:Ga:Zn = 2:1:1)", "cell": {"name": "cell 1, site 106", "atoms_with_no_defect": "In36 Ga18 Zn18 O99", "side_Å": 13.07, "film's_density_g/cm³": 6.1}, "charge": "0", "metals_about_the_vacant_site_in_the_perfect_film": "In4", "atoms_within_4_Å_of_the_defect_or_described_below,_by_their_numbers_in_this_cell,_xyz_in_Å": "the vacant site: 0.00 0.00 0.00; In 29: 0.21 1.68 0.16; In 5: -1.86 -0.45 0.11; In 23: 1.00 -1.76 1.28; O 93: 1.90 -1.57 -0.80; In 7: 1.25 -0.41 -2.34; O 151: -1.12 -2.02 1.66; O 111: -1.54 -2.10 -1.17; O 157: 1.84 1.55 -1.79; O 83: -0.79 2.75 -1.34; O 102: -2.72 0.59 -1.63; O 97: -0.69 2.66 1.83; O 104: -0.58 -0.32 -3.33; O 130: 1.97 2.76 0.62; In 30: -1.39 1.60 -2.92; O 115: 0.56 -0.90 3.47; O 86: 3.03 -1.58 1.51; O 110: -3.65 0.44 0.99; Zn 65: -1.37 -1.19 3.43; Ga 41: 3.75 -1.02 -0.24; O 161: 0.96 -3.78 0.56; Zn 56: -2.06 -1.62 -2.99", "nuclei": [{"nucleus": "¹⁷O of atom 93", "is": "the most changed O within 4 Å", "neighbours_(and_how_many_O_each_metal_has)": "Ga at 2.01 Å (5 O), In at 2.03 Å (4 O), In at 2.27 Å (5 O), In at 2.27 Å (5 O)", "from_the_defect_Å": 2.59, "in_the_perfect_film": "Ga at 1.96 Å (5 O), In at 2.03 Å (5 O), In at 2.18 Å (5 O), In at 2.35 Å (6 O)", "moved_from_there_Å": 0.22, "in_the_perfect_film_in_r²SCAN": {"C_Q_MHz": 3.66, "η": 0.41}, "C_Q_MHz": {"r²SCAN": -2.13, "LAK": -2.01, "HSE06": -2.26}, "η": {"r²SCAN": 0.52, "LAK": 0.53, "HSE06": 0.52}}, {"nucleus": "¹¹⁵In of atom 29", "is": "a metal with a share of the trapped electrons", "neighbours": "O at 2.10, 2.11, 2.13 and 2.54 Å; nearest metal In at 2.98 Å", "from_the_defect_Å": 1.7, "in_the_perfect_film": "O at 2.06, 2.07, 2.10, 2.10 and 2.31 Å; nearest metal Ga at 3.11 Å", "moved_from_there_Å": 0.42, "s_electrons_gained_in_r²SCAN": 0.1, "in_the_perfect_film_in_r²SCAN": {"C_Q_MHz": -161, "η": 0.3}, "C_Q_MHz": {"r²SCAN": -167, "LAK": -181, "HSE06": -181}, "η": {"r²SCAN": 0.76, "LAK": 0.72, "HSE06": 0.75}}, {"nucleus": "¹¹⁵In of atom 5", "is": "a metal with a share of the trapped electrons", "neighbours": "O at 2.12, 2.18, 2.20 and 2.33 Å; nearest metal In at 2.98 Å", "from_the_defect_Å": 1.92, "in_the_perfect_film": "O at 2.11, 2.14, 2.17, 2.18, 2.25 and 2.53 Å; nearest metal Ga at 3.03 Å", "moved_from_there_Å": 0.29, "s_electrons_gained_in_r²SCAN": 0.08, "in_the_perfect_film_in_r²SCAN": {"C_Q_MHz": -175, "η": 0.72}, "C_Q_MHz": {"r²SCAN": 129, "LAK": 124, "HSE06": 136}, "η": {"r²SCAN": 0.96, "LAK": 0.9, "HSE06": 0.91}}], "other_atoms_within_4_Å": {"columns": "the atom (and its neighbours), its distance from the defect in Å, C_Q in MHz in the perfect film in r²SCAN, the same here in r²SCAN, LAK and HSE06, and η here in r²SCAN", "rows": ["In 23 (5 O, was 6 O) 2.39 224 325 318 342 0.93", "In 7 (4 O, was 5 O) 2.68 -232 -242 -241 -256 0.25", "O 151 (In3Zn) 2.84 2.44 2.99 2.89 3.09 0.50", "O 111 (InGaZn) 2.86 2.20 2.75 2.49 2.92 0.78", "O 157 (In3Ga) 2.99 2.78 4.09 3.87 4.30 0.47", "O 83 (In2Zn) 3.16 4.77 5.10 4.70 5.35 0.27", "O 102 (In3) 3.23 4.55 4.31 3.95 4.56 0.21", "O 97 (In2Ga) 3.30 6.00 5.77 5.34 6.00 0.38", "O 104 (In2Zn) 3.39 -2.66 -3.28 -3.18 -3.37 0.73", "O 130 (In2Ga) 3.45 4.89 4.69 4.38 4.93 0.43", "In 30 (5 O) 3.61 172 163 161 173 0.36", "O 115 (In3Zn) 3.63 -3.45 -3.71 -3.60 -3.85 0.45", "O 86 (In2Ga) 3.74 4.16 3.83 3.45 4.05 0.37", "O 110 (In2Zn2) 3.80 -3.09 -2.78 -2.62 -2.90 0.37", "Zn 65 (4 O) 3.88 -12.9 -14.7 -15.0 -15.3 0.66", "Ga 41 (5 O) 3.90 7.2 9.3 9.3 9.6 0.35", "O 161 (In3) 3.94 -5.16 -5.21 -4.81 -5.50 0.75", "Zn 56 (4 O) 3.98 17.2 19.2 19.5 19.5 0.64"]}, "run_times": ["r²SCAN ground state, with core levels and field gradients, in VASP, 2 runs (170 to 171 atoms): 657 s each on 16 vCPUs (AMD EPYC).", "LAK ground state, with core levels and field gradients, in VASP (170 atoms): 837 s on 16 vCPUs (AMD EPYC).", "HSE06 ground state, with core levels and field gradients, in VASP (170 atoms): 2,544 s on 16 vCPUs (Intel Xeon)."]}